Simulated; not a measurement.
{"formula": "Ba3Y4O9", "space_group": "R32", "property": "surface energy and band edges", "of": {"face": "(0 1 -1 2)", "termination": "half a plane of BaO, with O at 0.62 Å beneath it as cut"}, "method": {"name": "r²SCAN on a slab", "program": "dft"}, "notes": ["The cut leaves half of one plane on each side, and a face that ends in a whole plane can have very different values.", "The slab is bare and stoichiometric. A learned potential (PET-OMat) chose its cut and starting positions, from which r²SCAN relaxed it, with its middle held.", "The remaining notes are on the crystal's structure and ground state.", "The gap in r²SCAN is typically 20 to 30% too narrow, by our tests."], "caution": "Some of these results are doubtful; see the notes after them.", "structure": {"cell": {"a": 6.096, "c": 25.438}, "sites": [["Ba", "3a", 0, 0, 0], ["Ba", "6c", 0, 0, 0.4169], ["Y", "6c", 0, 0, 0.1565], ["Y", "6c", 0, 0, 0.2819], ["O", "9d", 0.4357, 0, 0], ["O", "18f", 0.0138, 0.5694, 0.4437]], "relaxed_in": "r²SCAN", "starting_structure": "a calculated one from the Materials Project", "slab": {"atoms": 160, "thickness_A": 24.4, "surface_cell": {"a": 6.1, "b": 18.36, "gamma": 90.0}}}, "values": {"surface_energy_J_per_m2": null, "ionisation_energy_eV": null, "electron_affinity_eV": null}, "ground_state": {"method": "r²SCAN", "program": "dft", "energy_above_hull_meV_per_atom": 24, "magnetic_order": "none"}, "notes_on_the_results": {"notes": ["More than 3.5 Å below the face, neighbouring atoms move 0.7 Å against each other as the slab relaxes, so it may no longer be a piece of this crystal. So its figures are unreliable, and none is given as a value.", "The cut breaks 7.1 Ba–O (2.66 to 2.79 Å) and 5.4 Y–O (2.21 to 2.23 Å) bonds per nm², besides 7.1 Ba–O (3.37 to 3.44 Å) contacts, for the two new faces together.", "The remaining notes are on the crystal's structure and ground state.", "The crystal's relaxation began in space group R3 with 16 atoms in the primitive cell, and ended within 0.03 Å of the higher symmetry of space group R32."], "on_the_method": {"known_error": "None applies, since it gives no value."}}, "run_times": {"this_property": ["The learned potential PET-OMat, first guess at the structure, which DFT may not use (16 atoms): 9 s on 4 vCPUs (Intel Xeon).", "The learned potential PET-OMat, screening and relaxations of candidate slabs, 3 runs (at most 128 atoms): from 50 s (1 face) to 10 min (14 faces) on 16 vCPUs, summing to 13 min.", "r²SCAN single point, 8 runs: from 13 s (32 atoms, 40 k-points) to 18 min (160 atoms, 8 k-points, cell with vacuum) on 16 vCPUs, summing to 27 min.", "r²SCAN single point, 6 runs: from 15 s (16 atoms, 60 k-points) to 39 s (32 atoms, 16 k-points, cell with vacuum) on 4 vCPUs (AMD EPYC), summing to 2.5 min.", "r²SCAN relaxation in a fixed cell, 7 runs (cell with vacuum): from 47 s (32 atoms, 9 k-points, 7 steps) to 49 min (160 atoms, 3 k-points, 14 steps) on 16 vCPUs (AMD EPYC), summing to 67 min.", "r²SCAN single point with band energies, 3 runs (cell with vacuum): from 30 s (48 atoms, 16 k-points, bands at 8 k-points) to 36 min (160 atoms, 8 k-points, bands at 11 k-points) on 16 vCPUs (AMD EPYC), summing to 38 min.", "r²SCAN single point with band energies, 2 runs (16 atoms, bands at 1 k-point): 5 s (25 k-points) and 6 s (32 k-points) on 4 vCPUs (AMD EPYC).", "HSE06 single point with band energies (16 atoms, 25 k-points, bands at 4 k-points): 1.7 min on 16 vCPUs (AMD EPYC).", "HSE06 single point, 2 runs (32 atoms, 4 k-points, cell with vacuum): 72 s to 4.3 min each on 16 vCPUs (AMD EPYC).", "Together these used 41 vCPU-hours.", "These runs were for 4 cuts of its faces together."]}}